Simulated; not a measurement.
{"formula": "TlEuMo2O8", "space_group": "Pbcn", "property": "band gap", "method": {"name": "HSE06, without phonons or spin–orbit coupling", "program": "dft", "known_error": "We have no test on trivalent europium, whose empty 4f level may set the gap, and in our tests on three chalcogenides of divalent europium, whose gaps start from 4f levels, HSE06 was 1 to 1.5 eV narrower than the measured gap."}, "notes": ["The least direct gap is taken within one spin.", "HSE06's band edges were sought on its k-mesh, at points where the ground state's bands lie at or near their edges, and where its own levels pointed to a narrower gap. So a place that symmetry doesn't fix is usually taken from those bands, and is only rough.", "Spin–orbit coupling, which is left out, splits a partly filled f shell, and may change this gap markedly.", "Coordinates of k are in the reciprocal axes of the conventional cell.", "The remaining notes are on the crystal's structure and ground state.", "r²SCAN puts Eu's filled 4f levels too high, which narrows the gap of a compound of divalent Eu or closes it, and its volume can be 5% too small. It also binds trivalent Eu too weakly, by about 0.6 eV for each Eu atom beyond its usual error, in our test against measurement.", "r²SCAN can choose the wrong magnetic order, or give one to a crystal that really has none."], "caution": "The crystal's structure or ground state is in some doubt; see the notes after the results.", "structure": {"cell": {"a": 5.148, "b": 18.705, "c": 8.063}, "sites": [["Tl", "4c", 0, 0.2308, 0.25], ["Eu", "4c", 0, 0.9926, 0.25], ["Mo", "8d", 0.0197, 0.4, 0.5195], ["O", "8d", 0.1077, 0.3146, 0.9736], ["O", "8d", 0.224, 0.4003, 0.3439], ["O", "8d", 0.2378, 0.4086, 0.6922], ["O", "8d", 0.2448, 0.4653, 0.005]], "relaxed_in": "r²SCAN", "starting_structure": "a calculated one from the Materials Project"}, "values": {"band_gap_eV": 2.55, "gap_type": "indirect", "valence_top_at": "near k = (0.38, 0, 0)", "conduction_bottom_at": "Γ", "least_direct_gap_eV": 2.69, "least_direct_gap_at": "near k = (0.38, 0, 0)", "band_gap_with_spin_orbit_eV": null}, "ground_state": {"method": "r²SCAN", "program": "dft", "energy_above_hull_meV_per_atom": 0, "band_gap_eV": 0.28, "band_gap_with_spin_orbit_eV": 0.32, "magnetic_order": "ferromagnetic", "kind_of_order_is_decided_in_this_method": false}, "notes_on_the_results": {"notes": ["Both edges belong to the majority spin.", "HSE06 with spin–orbit coupling isn't set up here for magnets. The change that the coupling makes in r²SCAN would leave a gap of 2.59 eV, but what it does to this partly filled shell there needn't hold in HSE06.", "The remaining notes are on the crystal's structure and ground state.", "Its Eu has a moment of about 6 μB, which marks it as trivalent, or nearly so. The real trivalent ion has no moment in its ground state, since its orbital moment, which is left out here, cancels its spin. r²SCAN also puts its one empty majority-spin 4f level at or just above the Fermi level, which closes any real gap or makes it far too narrow.", "The magnetic order is undecided, since the lowest states are too close to rank with confidence.", "The ground state's band edges weren't searched for again with spin–orbit coupling, so its gap with that may be too wide."]}, "run_times": {"this_property": ["HSE06 single point with band energies (48 atoms, 12 k-points, bands at 8 k-points, spin-polarised): 1.8 min on 32 vCPUs (AMD EPYC)."]}}